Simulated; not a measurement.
{"formula": "HfNb3O6", "space_group": "R-3", "property": "point defect", "of": {"defect": "F on O's site", "site": ["O", "18f", 0.0818, 0.5044, 0.8305]}, "method": {"name": "r²SCAN supercell at one k-point, searched from several starting structures in PBEsol, relaxed in VASP, given its energies by single points in our DFT code, corrected for its size, and set against HSE06's band edges", "program": "VASP 6.6.1 for the supercells' structures, with our DFT code for their energies, our DFT code for the band edges and the permittivity, and pydefect 0.10.1 for the correction", "known_error": "Twenty donors' levels were 0.15 eV from measured ones on average, but the seven deeper than 0.1 eV were 0.4 off and the worst 1.4; formation energies were 0.5 eV off for Schottky and Frenkel pairs, nearly all in halides, and a like calculation of neutral oxygen vacancies was 0.8 eV off. All those tests but the oxygen vacancies' had VASP's energies for the supercells, and not our DFT code's. The cells weren't relaxed again in our DFT code, which would usually change the energies only slightly."}, "notes": ["Only the nearest neighbours are listed, so longer bonds may be left out.", "The remaining notes are on the crystal's structure and ground state.", "The gap in r²SCAN is typically 20 to 30% too narrow, by our tests."], "caution": "Some of these results are doubtful; see the notes after them.", "structure": {"cell": {"a": 8.152, "c": 14.552}, "sites": [["Hf", "6c", 0, 0, 0.2246], ["Nb", "18f", 0.0212, 0.21, 0.4226], ["O", "18f", 0.0222, 0.204, 0.6726], ["O", "18f", 0.0818, 0.5044, 0.8305]], "relaxed_in": "r²SCAN", "starting_structure": "a guess, made by putting other elements into another crystal's structure, and relaxing or resizing it with learned potentials"}, "values": {"host_band_gap_eV": 2.0, "stable_charges": null, "transition_levels": [{"charges": "+1/0", "above_valence_band_eV": null, "below_conduction_band_eV": null}], "formation_energy_with_fermi_level_at_valence_band_top_eV": {"+1": -0.15, "0": null}, "formation_energy_with_fermi_level_in_mid_gap_eV": 0.85, "growth_for_these_energies": {"favours_the_defect": "most", "chemical_potentials_from_elements_at_0_K_eV": {"F": -4.35, "O": -4.22}, "in_equilibrium_with": ["solid HfO₂ from the Materials Project", "solid NbO from the Materials Project", "solid HfF₄ from the Materials Project"]}}, "ground_state": {"method": "r²SCAN", "program": "our DFT code", "energy_above_hull_meV_per_atom": 0, "magnetic_order": "none"}, "notes_on_the_results": {"notes": ["Charges from +1 to −1 were calculated, in a supercell of 80 atoms whose images lie 10.6 Å apart. There, at one k-point, VASP relaxed nine defect structures with PBEsol, and then, with r²SCAN, the best at each charge that the defect held. A relaxation stops, often at its first step in the second functional, once it is predicted to gain under 4 meV more in the first or 8 meV in the second, and that gain is counted. One that runs out of steps may have up to 50 meV left. The size correction (after Kumagai and Oba) uses a static permittivity of 12.9 to 13.1 by axis. Of two sites it is on the one that is lowest at a charge of +1, by 0.04 eV in PBEsol. Its other charges were started only there, and on another site its levels may differ.", "Aligned by the mean electrostatic potential, HSE06's valence-band top lies 0.35 eV below r²SCAN's, and its conduction-band bottom 0.37 eV above r²SCAN's, whose gap is 1.29 eV with the supercell's settings. These values leave out spin–orbit coupling, which hardly changes the ground state's gap. Unless it is said below, a deep level stays put while those edges move, so its depth changes by that edge's shift.", "The formation energies and levels are from single points in our DFT code with r²SCAN, at the same k-point, on the structures that VASP relaxed: the perfect cell's and the defect's at charges of +1, 0 and −1. The elements' energies are our DFT code's too, as the chemical potentials are. The structures, the spins and the orbitals that decide which states count are VASP's. So are r²SCAN's own gap and band edges above.", "The level (+1/0) isn't settled: at a charge of 0, its electron might trap itself in so polar a crystal, and no distortion that would trap it was calculated.", "At a charge of +1, it has 1 Hf at 2.11 Å and 2 Nb at 2.18 to 2.26 Å, where O had 1 Hf at 2.01 Å and 2 Nb at 2.04 to 2.10 Å. At a charge of −1, it has 1 Hf at 2.07 Å and 2 Nb at 2.19 to 2.30 Å, where O had 1 Hf at 2.01 Å and 2 Nb at 2.04 to 2.10 Å.", "These further numbers aren't settled. A state at a charge of 0 isn't counted, since a carrier might trap itself more deeply. If it is counted, then by r²SCAN's own states, at +1, 0 and −1, (+1/0) lies 0.67 eV below the conduction-band bottom, and (0/−1) lies 0.32 eV below the conduction-band bottom.", "At a charge of −1, but for the move of the conduction-band bottom to HSE06's, electrons are bound hardly more deeply than in the perfect crystal, if at all, and may lie on the host. So that charge isn't counted. Whether a charge more negative than 0 is stable isn't known, since that turns on an energy that this method can't give.", "These numbers aren't settled, and are only for information. The charges that came out stable are +1 and −1. With the Fermi level at the valence-band top, the formation energy came out at 1.68 eV or less at a charge of 0 and 2.87 eV at −1. A bound isn't a run's energy, but that of the next charge with a weakly bound carrier added. Counted from the valence-band top, the runs put the level (+1/−1) at 1.51 eV.", "F₂ and O₂ are taken as no richer than at 1000 K and 1 bar, and all else is at 0 K. With the Fermi level less than 0.15 eV above the valence-band top its energy is below zero, so it would form until it had pushed the Fermi level back."]}, "run_times": {"this_property": ["Our DFT code, r²SCAN single point, 5 runs: from 10 s (20 atoms, 50 k-points) to 8.8 min (80 atoms, 1 k-point, spin-polarised) on 4 vCPUs (Intel Xeon), summing to 15 min.", "Our DFT code, HSE06 single point with band energies (20 atoms, 4×4×4 k-mesh, bands at 1 k-point): 80 s on 16 vCPUs (Intel Xeon).", "Our DFT code, r²SCAN single point with band energies (20 atoms, 81 k-points, bands at 4 k-points): 19 s on 4 vCPUs (Intel Xeon).", "Our DFT code, r²SCAN DFPT Γ-point phonons, permittivity and Born charges with their ground state (20 atoms, 80 k-points, 6×6×6 k-mesh for the field's response in a reduced basis): 13 min on 16 vCPUs (Intel Xeon).", "pydefect, finite-size charge corrections, 9 runs: 2 to 4 s each on 4 vCPUs (Intel Xeon), summing to 20 s.", "Its runs, timed or not, include those on the perfect crystal, and any on an element, but not those behind its hull of competing phases."]}}